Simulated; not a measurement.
{"formula": "Na2PuAlH8", "space_group": "P2/m", "property": "refractive index and optical absorption", "method": {"name": "r²SCAN by independent particles, moved to HSE06's gap, without excitons, local fields, phonons or spin–orbit coupling", "program": "dft", "known_error": "In our test on PbTe, whose gap spin–orbit coupling nearly closes, this method falsely made it a solar cell of 28% efficiency."}, "notes": ["Spin–orbit coupling, which is left out, splits a partly filled f shell, and may change the gap and this spectrum markedly.", "The onsets share the error of HSE06's gap. We have no test on such magnets, and in our tests on four magnetic dioxides of actinides HSE06 missed the measured gap by 0.3 eV on average.", "The remaining notes are on the crystal's structure and ground state.", "A partly filled 5f shell has several states in r²SCAN, and a calculation can end in one that is up to 0.1 eV per atom above the lowest, with another gap and another ranking of the magnetic orders.", "r²SCAN puts the filled 5f levels of plutonium too high and the empty ones too low, so the real gap may be much wider than r²SCAN's.", "With spin–orbit coupling a gap in r²SCAN is usually too narrow, so it needn't be nearer the real one than the gap without.", "r²SCAN can choose the wrong magnetic order, or give one to a crystal that really has none."], "caution": "Some of these results are doubtful; see the notes after them.", "structure": {"cell": {"a": 3.68, "b": 5.643, "c": 6.055, "beta": 104.82}, "sites": [["Na", "2m", 0.3679, 0, 0.7208], ["Pu", "1b", 0, 0.5, 0], ["Al", "1f", 0, 0.5, 0.5], ["H", "2j", 0.5, 0.2476, 0], ["H", "2n", 0.3608, 0.5, 0.7394], ["H", "4o", 0.1549, 0.2721, 0.3408]], "relaxed_in": "r²SCAN", "starting_structure": "a calculated one from the Alexandria database"}, "values": {"refractive_index_at_long_wavelengths": 2.32, "electronic_permittivity": 5.47, "refractive_index_at_589_nm": 1.75, "refractive_index_at_589_nm_by_polarisation": {"at 6° from a": 0.91, "along b": 2.07, "nearly perpendicular to the ab plane": 2.26}, "birefringence_at_long_wavelengths": 0.641, "birefringence_at_589_nm": 1.354, "abbe_number": null, "onset_of_direct_absorption_at_1_per_μm_eV": 1.47, "onset_above_band_gap_eV": 0.01, "onset_of_direct_absorption_at_10_per_μm_eV": 1.55, "direct_absorption_at_589_nm_per_μm": 13, "efficiency_of_an_ideal_solar_cell_0.5_μm_thick_by_direct_absorption_percent": 31.7}, "ground_state": {"method": "r²SCAN", "program": "dft", "energy_above_hull_meV_per_atom": 57, "magnetic_order": "antiferromagnetic"}, "notes_on_the_results": {"notes": ["Spin–orbit coupling takes much of r²SCAN's gap, so this spectrum, which lacks it, may be far from the real one.", "Every transition is moved up by 1.21 eV, which makes the least direct gap 1.47 eV, as in HSE06. That is also its band gap, to within 0.02 eV.", "The transition across r²SCAN's least direct gap is weak: its Kane energy 2|p|²/m is 0.23 eV, as a mean over polarisations. The first transition at that point whose mean Kane energy is 1 eV or more lies 2.93 eV higher. But absorption is strong just above that gap, so the transition across the least direct gap doesn't describe the edge.", "Some polarisation reaches 1 per μm at 1.47 eV, and at 1.60 eV all of them do, a spread of 0.13 eV. The first polarisation lies perpendicular to the bc plane and the last along b, 90° apart.", "Up to 8 eV, the mean ε₂, smoothed by 0.1 eV, has peaks of 5.7 at 1.7 eV, 2.7 at 4.4 eV and 4.7 at 5.9 eV.", "Light of 589 nm lies above the direct gap, so the index there is the real part of a complex one, which we haven't tested and which can change fast with the wavelength. The mean index rises by 0.1286 from 656 to 486 nm, for an Abbe number of 5.8, which doesn't count, since the crystal absorbs at or near those wavelengths.", "The mean indices, the absorption, its onsets and the efficiency are from n and k averaged over the three principal polarisations, whose permittivities are the eigenvalues of the complex tensor. The electronic permittivity is the mean of those eigenvalues in the static limit, and so needn't be the mean index squared. At 589 nm the three polarisations have indices of 0.91, 2.07 and 2.26, and coefficients 4πk/λ of 28, 11 and 0.92 per μm. The onsets that are given for single polarisations are for linear ones, which needn't be these. Where the polarisations differ much, a real film or powder can be far from their mean, depending on its grains' size and orientation. Strong transitions at lower photon energies push at least one polarisation's ε₁ near or below zero there. Local fields and those transitions' lifetimes would move and weaken that resonance, so the values at this wavelength are only rough.", "Sunlight (AM1.5G) offers 30.4 mA/cm² above the band gap of 1.46 eV, of which a film 500 nm thick on a mirror, with no reflection at its front, absorbs 29.6. With only the radiative loss of a perfect absorber with that gap, a film's efficiency would be 31.7%. That is as uncertain as the absorption near the edge.", "The shift exceeds the gap that it corrects, so the strength of the absorption near the edge is uncertain. Where that absorption is strong, the index is uncertain too, even at long wavelengths. In a magnet one shift for all transitions is crude, and those within an ion's own shell, which colour many such crystals, are missing. With Pu, spin–orbit coupling could lower the edge by anything from almost nothing to about 1.2 eV, and no value from this spectrum is corrected for that. If p, d or f levels of Pu form a band edge, spin–orbit coupling mixes them, which can brighten a weak or forbidden transition, though not one that parity forbids, and can shrink the spread between polarisations. r²SCAN misplaces the f levels of Pu, so the transitions from or to them are unreliable.", "The remaining notes are on the crystal's structure and ground state.", "The ground state's moments on plutonium are the spins alone, without the orbital moments that spin–orbit coupling brings. The real moments on plutonium, and their order, may be quite different, or they may vanish."]}, "run_times": {"this_property": ["HSE06 single point with band energies, 2 runs (24 atoms, 30 k-points, bands at 6 k-points, spin-polarised): 5.6 to 6.5 min each on 16 vCPUs (Intel Xeon).", "PBEsol+U single point, 2 runs (24 atoms, 12 k-points, spin-polarised): 8 to 11 s each on 4 vCPUs (Intel Xeon).", "PBEsol+U single point (24 atoms, 12 k-points, spin-polarised): 17 s on 16 vCPUs (Intel Xeon).", "PBEsol+U search for the lowest filling of the orbitals (24 atoms, 12 k-points, spin-polarised, light settings): 57 s on 4 vCPUs (Intel Xeon).", "r²SCAN single point with independent-particle optics, 2 runs (24 atoms, 375 k-points, spin-polarised): 80 s (1 k-point for the optics, 52 empty bands) and 14 min (83 empty bands, k·p interpolation between the k-points) on 16 vCPUs (Intel Xeon).", "Together these used 7.6 vCPU-hours."]}}